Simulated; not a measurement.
{"formula": "GeO2", "space_group": "P4_2/mnm", "property": "point defect", "of": {"defect": "Al on Ge's site"}, "method": {"name": "r²SCAN supercell at one k-point, searched from several starting structures in PBEsol, corrected for its size, and set against HSE06's band edges, with the energies of the states that are stable or nearly so from a larger supercell of 234 atoms", "program": "VASP 6.6.1, with our DFT code for the band edges and the permittivity, and pydefect 0.10.1 for the correction", "known_error": "Twenty-four acceptors' levels were 0.26 eV from measured ones on average, and mostly too deep, and localised holes were up to 0.8 eV too deep; formation energies were 0.5 eV off for Schottky and Frenkel pairs, nearly all in halides, and a like calculation of neutral oxygen vacancies was 0.8 eV off; those tests had no larger supercell, with which 21 acceptors' error fell from 0.22 to 0.16 eV."}, "notes": ["Charges from +1 to −1 were calculated, in a supercell of 96 atoms whose images lie 10.5 Å apart. There, at one mean-value k-point, away from Γ, VASP relaxed ten defect structures with PBEsol, and then, with r²SCAN, the best at each charge that the defect held. A relaxation stops, often at its first step in the second functional, once it is predicted to gain under 4 meV more in the first or 8 meV in the second, and that gain is counted. One that runs out of steps may have up to 50 meV left. The size correction (after Kumagai and Oba) uses a static permittivity of 10.4 to 14.1 by axis.", "The remaining notes are on the crystal's structure and ground state.", "The gap in r²SCAN is typically 20 to 30% too narrow, by our tests."], "caution": "Some of these results are doubtful; see the notes after them.", "structure": {"cell": {"a": 4.411, "c": 2.87}, "sites": [["Ge", "2a", 0, 0, 0], ["O", "4f", 0.306, 0.306, 0]], "relaxed_in": "r²SCAN", "starting_structure": "a measured one from the Crystallography Open Database"}, "values": {"host_band_gap_eV": 3.73, "stable_charges": [0, -1], "further_charges_may_be_stable": true, "transition_levels": [{"charges": "0/-1", "above_valence_band_eV": 0.69, "below_conduction_band_eV": 3.05, "kind": "hole localised at the defect"}], "formation_energy_with_fermi_level_at_valence_band_top_eV": {"+1": 2.49, "0": 1.5, "-1": 2.19}, "formation_energy_with_fermi_level_in_mid_gap_eV": 0.32, "growth_for_these_energies": {"favours_the_defect": "most", "chemical_potentials_from_elements_at_0_K_eV": {"Al": -6.67, "Ge": -3.25}, "in_equilibrium_with": ["O₂ gas at 1000 K and 1 bar", "solid Al₂GeO₅ (structure by analogy)"]}, "unpaired_electrons": {"0": 1, "-1": 0}, "capture_of_a_carrier": {"charge_before": 0, "captures": "electron", "zero_phonon_line_eV": 3.05, "relaxation_energy_eV": 1.03, "mean_phonon_energy_meV": 67, "huang_rhys_factor": 15.3, "classical_barrier_to_nonradiative_capture_eV": 0.99, "emission_peak_if_radiative_eV": 2.02, "emission_width_at_300_K_eV": 0.67}}, "ground_state": {"method": "r²SCAN", "program": "our DFT code", "energy_above_hull_meV_per_atom": 0, "magnetic_order": "none"}, "notes_on_the_results": {"notes": ["Aligned by the mean electrostatic potential, HSE06's valence-band top lies 0.93 eV below r²SCAN's, and its conduction-band bottom 0.32 eV above r²SCAN's, whose gap is 2.48 eV with the supercell's settings. Unless it is said below, a deep level stays put while those edges move, so its depth changes by that edge's shift.", "With r²SCAN, VASP also relaxed the states that are stable or nearly so in a larger supercell, of 234 atoms whose images lie 13.5 Å apart, and corrected them likewise. That changed their energies by 0.00 eV at 0 with the hole trapped and −0.02 eV at −1. The results include those changes, while the structures, the relaxation that follows a capture and any other state's energy are the first cell's. Counting from the valence-band top, the first cell alone gave (0/−1) at 0.71 eV.", "At the level (0/−1) the hole is localised on a single O (one with 1 Al and 2 Ge neighbours). Its energy is taken from the orbital that it empties, in the distorted cell with that orbital filled, since r²SCAN would spread it out, and moves with the valence-band top from r²SCAN to HSE06. It isn't known whether the defect can turn positive, since no starting structure put a second hole into the first one's distortion.", "At a charge of −1, it has 6 O at 1.87 to 1.90 Å, where Ge had 6 O at 1.88 to 1.91 Å. At a charge of 0 the defect has the localised hole. 72% of its orbital is on one O. The O's 2 bonds to Ge, of 1.86 Å, lengthen by 0.11 Å, and its bond to Al, of 1.87 Å, lengthens by 0.09 Å.", "At a charge of 0 the defect can capture an electron from the conduction-band bottom, which frees 3.05 eV. The atoms then move, by 1.7 amu^½ Å in mass-weighted distance, and give 1.03 eV to phonons, so the emission peaks at 2.02 eV. Of that relaxation, 0.33 eV is the correction for the cell's size, mostly for the ions' polarisation beyond it. The motion and its forces are only those within the cell. By the forces that set off that motion, the phonons' mean energy is 67 meV, and so the Huang–Rhys factor is 15. That makes the band 0.62 eV wide at half its height in the cold, and 0.67 eV at 300 K. The two states' parabolas cross 0.99 eV up, which is the classical barrier to capture without light. Any error in HSE06's gap passes into these energies. Stiff modes rule the phonons' mean energy, so the Huang–Rhys factor is a lower bound. In our tests in GaN, this method's emission peaks were 0.15 to 0.9 eV too low.", "O₂ is taken as no richer than at 1000 K and 1 bar, and all else is at 0 K. With the Fermi level less than 1.55 eV below the conduction-band bottom its energy is below zero, so it would form until it had pushed the Fermi level back.", "Only the nearest neighbours are listed, so longer bonds may be left out. HSE06 often makes so wide a gap too narrow, by a few tenths of an eV or, in the widest, by over 2 eV, so levels may lie further from one edge or both than is given, and one just inside the true gap may be missed. The edges' error also passes into the formation energies of charged states, and of those with a shallow or localised carrier."]}, "run_times": {"this_property": ["Our DFT code, r²SCAN single point (6 atoms, 160 k-points): 4 s on 4 vCPUs (AMD EPYC).", "Our DFT code, HSE06 single point (6 atoms, 200 k-points): 10 s on 16 vCPUs (AMD EPYC).", "Our DFT code, r²SCAN single point with band energies (6 atoms, 490 k-points, bands at 4 k-points): 6 s on 4 vCPUs (AMD EPYC).", "Our DFT code, r²SCAN DFPT Γ-point phonons, permittivity and Born charges with their ground state (6 atoms, 250 k-points, 250-point k-mesh for the density and further k-points of its own for the field's response): 24 s on 4 vCPUs (AMD EPYC).", "pydefect, finite-size charge corrections, 18 runs: 2 to 3 s each on 4 vCPUs (AMD EPYC), summing to 53 s.", "Its runs, timed or not, include those on the perfect crystal, and any on an element, but not those behind its hull of competing phases."]}}